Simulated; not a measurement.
{"formula": "K5Na3Mo4O16", "space_group": "P1", "property": "point defect", "of": {"defect": "interstitial H"}, "method": {"name": "HSE06 supercell at one k-point, with the atoms held where r²SCAN left them after a search in PBEsol, and corrected for its size", "program": "VASP 6.6.1, with our DFT code for the band gap and the permittivities, and pydefect 0.10.1 for the correction", "known_error": "Hydrogen's levels were 0.09 eV from measured ones on average in eight semiconductors, though in wide gaps it came out deep where a shallow state is also seen."}, "notes": ["Charges from +1 to −1 were calculated, in a supercell of 84 atoms whose images lie 10.2 Å apart. There, at one mean-value k-point, away from Γ, VASP relaxed eleven defect structures with PBEsol, and then, with r²SCAN, the best at each charge that the defect held. A relaxation stops, often at its first step in the second functional, once it is predicted to gain under 4 meV more in the first or 8 meV in the second, and that gain is counted. One that runs out of steps may have up to 50 meV left. The size correction (after Kumagai and Oba) uses a static permittivity of 6.0 to 8.2 by axis.", "Only its likeliest places were calculated, so a lower one may have been missed. Only the nearest neighbours are listed, so longer bonds may be left out.", "The remaining notes are on the crystal's structure and ground state.", "In a wide-gap oxide of Ti, V, Nb, Ta, Mo or W, the gap in r²SCAN is typically 0 to 15% below the measured edge of absorption, by our tests."], "caution": "Some of these results are doubtful; see the notes after them.", "values": {"host_band_gap_eV": 5.88, "stable_charges": [1, 0, -1], "transition_levels": [{"charges": "+1/0", "above_valence_band_eV": 4.43, "below_conduction_band_eV": 1.45}, {"charges": "0/-1", "above_valence_band_eV": 4.62, "below_conduction_band_eV": 1.26}]}, "structure": {"cell": {"a": 5.924, "b": 5.942, "c": 15.027, "alpha": 90.99, "beta": 89.56, "gamma": 119.13}, "sites": [["K", "1a", 0, 0, 0], ["K", "1a", 0.092, 0.0808, 0.4989], ["K", "1a", 0.4081, 0.7124, 0.1714], ["K", "1a", 0.6388, 0.3052, 0.8316], ["K", "1a", 0.7844, 0.4251, 0.3357], ["Na", "1a", 0.3369, 0.6683, 0.6787], ["Na", "1a", 0.705, 0.3585, 0.082], ["Na", "1a", 0.725, 0.3771, 0.5894], ["Mo", "1a", 0.0089, 1.0139, 0.7227], ["Mo", "1a", 0.0715, 0.0484, 0.2226], ["Mo", "1a", 0.3383, 0.6676, 0.9411], ["Mo", "1a", 0.4262, 0.7346, 0.4535], ["O", "1a", 0.0015, 0.5327, 0.9578], ["O", "1a", 0.0516, 0.1085, 0.8353], ["O", "1a", 0.1559, 0.5929, 0.5263], ["O", "1a", 0.3021, 0.225, 0.6675], ["O", "1a", 0.3169, 0.6342, 0.3435], ["O", "1a", 0.4117, 0.202, 0.2104], ["O", "1a", 0.4311, 0.7103, 0.8283], ["O", "1a", 0.4519, 0.4808, 0.9964], ["O", "1a", 0.4876, 0.973, -0.0041], ["O", "1a", 0.5732, 0.0733, 0.4673], ["O", "1a", 0.6389, 0.6221, 0.4865], ["O", "1a", 0.7585, 0.0526, 0.6735], ["O", "1a", 0.9464, 0.6915, 0.7081], ["O", "1a", 0.9367, 0.7466, 0.1657], ["O", "1a", 0.9529, 0.2314, 0.1678], ["O", "1a", 0.9652, 0.994, 0.3335]], "relaxed_in": "r²SCAN", "starting_structure": "a calculated one from the Materials Project"}, "ground_state": {"method": "r²SCAN", "program": "our DFT code", "energy_above_hull_meV_per_atom": 6, "magnetic_order": "none"}, "notes_on_the_results": {"notes": ["VASP then ran HSE06 on three of the defect's structures and on the perfect cell, with the atoms held. Those are the states that were stable in r²SCAN or might become so, and the hybrid hasn't tested any other charge. The valence-band top is the perfect cell's highest level, moved by r²SCAN's step from its k-point to the true top, and the gap of 5.9 eV is HSE06's by our DFT code.", "As the Fermi level rises through the gap, the defect's charge goes from +1 to 0, then −1. (+1/0) lies 4.43 eV above the valence-band top and 1.45 eV below the conduction-band bottom. (0/−1) lies 4.62 eV above the valence-band top and 1.26 eV below the conduction-band bottom.", "Counting from the valence-band top, the study from r²SCAN's energies, in the same gap, has (+1/−1) at 4.36 eV.", "At a charge of +1, it has 1 O at 1.07 Å. At a charge of 0, with one unpaired electron and 83% of the atoms' spin on one Mo, it has 1 O at 1.00 Å. At a charge of −1, it has 1 Mo at 1.95 Å and 3 K at 2.65 to 2.84 Å.", "The charge 0 is stable by only 0.10 eV, which is within this method's error, so it may not be stable at all. In such a compound of Mo, HSE06's gap may be too wide as well as too narrow, and the levels' depths err with it.", "The remaining notes are on the crystal's structure and ground state.", "The crystal's relaxation moved far from the starting structure."]}, "run_times": {"this_property": ["Our DFT code, r²SCAN single point (28 atoms, 24 k-points): 16 s on 16 vCPUs (Intel Xeon).", "Our DFT code, HSE06 single point with band energies (28 atoms, 12 k-points, bands at 3 k-points): 3.5 min on 16 vCPUs (Intel Xeon).", "Our DFT code, r²SCAN single point with band energies (28 atoms, 50 k-points, bands at 4 k-points): 12 s on 16 vCPUs (AMD EPYC).", "Our DFT code, r²SCAN DFPT Γ-point phonons, permittivity and Born charges with their ground state (28 atoms, 24 k-points, further k-points of its own for the field's response): 89 s on 16 vCPUs (AMD EPYC).", "pydefect, finite-size charge corrections, 13 runs: 2 to 4 s each on 4 vCPUs, summing to 34 s.", "Its runs, timed or not, include those on the perfect crystal, and the semilocal search for the defect's structures."]}}